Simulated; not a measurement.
{"formula": "La3SnO6", "space_group": "R-3", "property": "surface energy and band edges", "of": {"face": "(1 0 -1 1)", "termination": "half a plane of Sn, with O at 0.40 Å beneath it as cut"}, "method": {"name": "r²SCAN on a slab, with HSE06 for the band edges that are marked so", "program": "dft", "known_error": "In our tests on ten faces, ionisation energies were on average 0.4 eV off in HSE06 and 0.8 in r²SCAN, and up to 1.1 and 1.7 too low (MgO), and seven faces' affinities 0.3 and 0.4 eV off on average, and up to 0.9 and 1.2; the surface energy is untested."}, "notes": ["The band edges are the crystal's own, and leave out the face's states in the gap.", "The cut leaves half of one plane on each side, and a face that ends in a whole plane can have very different values.", "The cut breaks 12.0 La–O (2.35 to 2.55 Å) and 6.0 Sn–O (2.50 Å) bonds per nm², for the two new faces together.", "The slab is bare and stoichiometric. A learned potential (PET-OMat) chose its cut and starting positions, from which r²SCAN relaxed it, with its middle held. A reconstruction may have been missed.", "The values leave out spin–orbit coupling.", "The remaining notes are on the crystal's structure and ground state.", "The gap in r²SCAN is typically 20 to 30% too narrow, by our tests."], "caution": "Some of these results are doubtful; see the notes after them.", "values": {"surface_energy_J_per_m2": 0.8, "ionisation_energy_eV": 3.88, "electron_affinity_eV": 1.31, "ionisation_energy_hse06_eV": 4.22, "electron_affinity_hse06_eV": 0.92, "gap_at_face_eV": 2.4, "empty_surface_states_below_conduction_bottom_eV": 0.17, "tensile_surface_stress_averaged_over_directions_N_per_m": 0.0, "outer_atoms_move_out_from_slab_middle_A": {"Sn": -0.2}}, "structure": {"cell": {"a": 10.299, "c": 11.44}, "sites": [["La", "18f", 0.0394, 0.2662, 0.203], ["Sn", "3a", 0, 0, 0], ["Sn", "3b", 0, 0, 0.5], ["O", "18f", 0.0274, 0.1756, 0.8899], ["O", "18f", 0.0363, 0.2359, 0.4068]], "relaxed_in": "r²SCAN", "starting_structure": "a calculated one from the Alexandria database", "slab": {"atoms": 120, "thickness_A": 21.1, "surface_cell": {"a": 7.06, "b": 14.13, "gamma": 86.4}}}, "ground_state": {"method": "r²SCAN", "program": "dft", "energy_above_hull_meV_per_atom": 104, "magnetic_order": "none"}, "notes_on_the_results": {"notes": ["The lowest of the face's empty states lies only 1.48 eV under the vacuum level, and so may reach well outside the face.", "Another cut of this face gives 0.87 J/m², as the mean of its two sides."]}, "run_times": {"this_property": ["The learned potential PET-OMat, first guess at the structure, which DFT may not use (20 atoms): 13 s on 4 vCPUs (AMD EPYC).", "The learned potential PET-OMat, screening and relaxations of candidate slabs, 3 runs (at most 128 atoms): from 1.9 min (1 face) to 12 min (14 faces) on 16 vCPUs (AMD EPYC), summing to 16 min.", "r²SCAN single point, 4 runs: from 12 s (20 atoms, 28 k-points) to 2.1 min (100 atoms, 4 k-points, cell with vacuum) on 4 vCPUs, summing to 3.2 min.", "r²SCAN single point, 5 runs: from 39 s (80 atoms, 6 k-points, cell with vacuum) to 5.2 min (200 atoms, 4 k-points, cell with vacuum) on 16 vCPUs, summing to 12 min.", "r²SCAN relaxation in a fixed cell, 2 runs (cell with vacuum): 6 s (80 atoms, 6 k-points, 8 steps) and 9 s (120 atoms, 2 k-points, 12 steps) on one H100 GPU.", "r²SCAN relaxation in a fixed cell (200 atoms, 2 k-points, cell with vacuum, 12 steps): 4.5 min on 16 vCPUs (AMD EPYC).", "r²SCAN single point with band energies (200 atoms, 4 k-points, bands at 14 k-points, cell with vacuum): 6.2 min on 16 vCPUs (AMD EPYC).", "r²SCAN single point with band energies (20 atoms, 3×3×3 k-mesh, bands at 1 k-point): 5 s on 4 vCPUs (AMD EPYC 9R45).", "HSE06 single point with band energies (20 atoms, 32 k-points, bands at 2 k-points): 31 s on 16 vCPUs (AMD EPYC).", "r²SCAN single point with band energies (20 atoms, 32 k-points, bands at 1 k-point): 7 s on 4 vCPUs (AMD EPYC).", "r²SCAN single point with band energies, 3 runs (cell with vacuum): from 84 s (60 atoms, 9 k-points, bands at 20 k-points) to 4.8 min (160 atoms, 3 k-points, bands at 11 k-points) on 16 vCPUs (Intel Xeon), summing to 11 min.", "r²SCAN single point (120 atoms, 2 k-points, cell with vacuum): 4 s on one H100 GPU.", "r²SCAN single point, 7 runs (cell with vacuum): from 27 s (40 atoms, 9 k-points) to 1.7 min (160 atoms, 3 k-points) on 16 vCPUs (Intel Xeon), summing to 6.0 min.", "r²SCAN single point, 3 runs: from 19 s (20 atoms, 36 k-points) to 33 s (40 atoms, 4 k-points, cell with vacuum) on 4 vCPUs (Intel Xeon), summing to 78 s.", "HSE06 single point, 3 runs (cell with vacuum): from 64 s (40 atoms, 4 k-points) to 4.3 min (120 atoms, 2 k-points) on 16 vCPUs, summing to 7.4 min.", "r²SCAN relaxation in a fixed cell, 5 runs (cell with vacuum): from 50 s (40 atoms, 9 k-points, 12 steps) to 4.3 min (120 atoms, 6 k-points, 11 steps) on 16 vCPUs (Intel Xeon), summing to 13 min.", "Together these used 21 vCPU-hours and 18 s of an H100.", "These runs were for 5 cuts of its faces together."]}}